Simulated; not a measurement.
{"title": "CH₂F₂ breaking its C–F bond, on bare anatase TiO₂(001)", "sort": "an etchant's dissociation", "process": "chemical etching, by neutral molecules or atoms in a vacuum, with no ions, light or solvent", "equation": "the surface + CH₂F₂(g) → CH₂ (on 2 O) + 2 F (each on 1 Ti), with the surface's Ti91–O101 and Ti94–O104 parted", "notation": "A star marks an atom that is bound to the rest of the solid, a dot a dangling bond, and (g) one molecule or atom in the gas.", "surface": "bare anatase TiO₂(001).", "molecules": ["CH₂F₂, difluoromethane"], "series": [{"series": "A molecule breaks one of its bonds on a bare surface (the surface: bare anatase TiO₂(001))", "what_changes": "the etchant", "here": "CH₂F₂"}, {"series": "A molecule breaks one of its bonds on a bare surface (the etchant: CH₂F₂)", "what_changes": "the surface and its site", "here": "bare anatase TiO₂(001)"}], "method": {"slab": "The slab was cut from the bulk crystal, with 4 trilayers, of which the lowest 2 are held. Its back is bare and relaxed. For this record DFT relaxed all but the 54 held atoms of the slab's 108 (Ti₃₆O₇₂), in a periodic cell of 11.33 by 11.33 Å at 90° (1.28 nm²) that is 25 Å high.", "dft": "Plane-wave PAW DFT, with a cutoff of 570 eV (around which the plane waves fade out), a 2×2 mesh of k-points shifted from Γ by 0.5 and 0.5 of a step, Gaussian smearing of 0.01 eV and a dipole correction. Each gas is one molecule in a box, at the same cutoff. Structures were converged on r²SCAN+rVV10's own forces, to 0.03 eV/Å unless a doubt says otherwise, by our optimiser, in which a learned potential only chooses the next point. Each energy is then a single point with a search for lower electronic states, magnetic ones included. The values in HSE06-D3(BJ), rev-vdW-DF2, RPBE and ωB97M-V are such single points on r²SCAN+rVV10's structures, and not those methods' own minima or saddles. RPBE has no dispersion term, so can put a state that dispersion binds, as it does a large adsorbed molecule, far too high.", "search": "Paths were searched with the potential PET-MAD (PET-MAD-S 1.6, learned from r²SCAN without spin), with D3(BJ) added. From 2 choices of reacting atoms it relaxed 112 poses with the bonds half made, tried to climb from 18 of them to saddles, and drove the bonds from 10 other starts, and found 26 paths, repeats included. 3 of the lowest paths were then tried in DFT. The record gives one that runs downhill from the gas if there is one, and otherwise the lowest, preferring those without side reactions. Each saddle has a negative curvature in DFT, and was followed down on both sides. A lower path, or another reaction altogether, may exist. Any barrier between the gas and the path's start wasn't searched for in DFT. Beside those counts, a second search from 35 new starts, with another learned potential, offered DFT no further path. The lowest product was sought from poses of the whole gas, and then by 643 relaxations in another learned potential, with the fragments set down at random sites or as in like cases' products. DFT relaxed 4 of the forms that those searches gave. The times that are listed leave out those searches' runs on the potentials.", "zero_point_terms": "They are harmonic, from the vibrations of 13 atoms at and around the reacting bonds, with all the others held.", "warnings": "The optimiser's points go through the program's interface for dynamics, which can warn of a trajectory's energy whenever the search jumps to an unrelated structure. A real change of electronic state at a given structure shows against its single point, and is then listed as a doubt."}, "known_errors": ["This sort of step hasn't been checked against measurements. Where 17 saddles from the same search were set against experiments, mostly for small molecules on silicon and metals, r²SCAN+rVV10's energy from the gas was off by 0.38 eV on average (70% of their mean size), and too low in 16.", "In a random 44 steps with a whole barrier, a harder search from another seed moved that by a mean 0.04 eV (3%), and lowered no highest saddle by over 0.05 eV, but in two it found only a barrier 0.3 or 0.5 eV (5 or 48%) higher. Of eight with a partial or stray path, it lowered one by 1.05 eV (75% of those barriers' mean). Of 11 with no barrier, it gave a saddle in one. ", "Energies are electronic ones, extrapolated to no smearing, with no zero-point, thermal or entropy terms and no spin–orbit coupling. They hold for this slab and coverage, and the slab's size wasn't varied for this case.", "The usual search tries only some starts, at nearby pairs of sites, so for a dissociation it can miss a much easier route, such as an attack from another side or by a farther atom."], "doubts": ["This slab is the plain cut, which leaves out any reconstruction of the real clean face. An adsorbate can open its strained Ti–O–Ti bridges.", "Some of these results are doubtful; see the notes after them."], "reacting_bonds": {"mechanism_searched": "One C–F bond parts. The halves were drawn towards open atoms of the surface, but are free to end anywhere, or to part further.", "site_and_mechanism": "with F drawn to Ti and C to O", "bonds_to_break": ["F112–C109"], "pairs_that_the_search_drew_together": ["Ti91–F112", "O101–C109"]}, "outcome": "One saddle was found on the path. The lowest product found with no other bond of the gas parted is CH₂F (on 1 O and 1 Ti) + F (on 1 Ti).", "values": [{"quantity": "barrier", "definition": "The energy of the saddle less that of the path's start.", "eV": {"r²SCAN+rVV10": 0.7, "HSE06-D3(BJ)": 0.66, "rev-vdW-DF2": 0.67, "RPBE": 0.59, "ωB97M-V": 0.76}, "agreement": "The slab's 4 methods with dispersion span 0.10 eV, or 14% of r²SCAN+rVV10's value.", "zero_point_term_to_add_eV": {"r²SCAN+rVV10": -0.03}}, {"quantity": "saddle's energy from the gas", "definition": "The energy of the saddle less that of the reactants apart. It's negative where the saddle lies below the gas's level.", "eV": {"r²SCAN+rVV10": -0.02, "HSE06-D3(BJ)": 0.09, "rev-vdW-DF2": 0.18, "RPBE": 0.77, "ωB97M-V": 0.06}, "agreement": "The slab's 4 methods with dispersion lie on both sides of zero, and span 0.20 eV.", "zero_point_term_to_add_eV": {"r²SCAN+rVV10": 0.02}}, {"quantity": "reverse barrier", "definition": "The energy of the saddle less that of the path's end.", "eV": {"r²SCAN+rVV10": 4.42, "HSE06-D3(BJ)": 4.59, "rev-vdW-DF2": 4.24, "RPBE": 4.26, "ωB97M-V": 4.35}, "agreement": "The slab's 4 methods with dispersion span 0.35 eV, or 8% of r²SCAN+rVV10's value.", "zero_point_term_to_add_eV": {"r²SCAN+rVV10": -0.04}}, {"quantity": "largest rise", "definition": "Each method's own largest rise from one state to a later one, between the reactants and the products, among the states that it calculated. In r²SCAN+rVV10 it's from the path's start to the saddle.", "eV": {"r²SCAN+rVV10": 0.7, "HSE06-D3(BJ)": 0.66, "rev-vdW-DF2": 0.67, "RPBE": 0.77, "ωB97M-V": 0.76}, "agreement": "The slab's 4 methods with dispersion span 0.10 eV, or 14% of r²SCAN+rVV10's value.", "zero_point_term_to_add_eV": {"r²SCAN+rVV10": -0.03}}, {"quantity": "adsorption energy", "definition": "The energy of the path's start less that of the reactants apart. It's negative where the gas binds, before it reacts. Only places near the reacting sites were searched.", "eV": {"r²SCAN+rVV10": -0.73, "HSE06-D3(BJ)": -0.57, "rev-vdW-DF2": -0.49, "RPBE": 0.18, "ωB97M-V": -0.7}, "agreement": "The slab's 4 methods with dispersion agree on the sign, and span 0.24 eV, or 33% of r²SCAN+rVV10's value. RPBE, without dispersion, has the opposite sign to r²SCAN+rVV10.", "zero_point_term_to_add_eV": {"r²SCAN+rVV10": 0.05}}, {"quantity": "reaction energy", "definition": "The energy of the path's end less that of the reactants apart. It's negative where the step releases energy. The product is the minimum in which this path ends, and may not be the lowest.", "eV": {"r²SCAN+rVV10": -4.45, "HSE06-D3(BJ)": -4.5, "rev-vdW-DF2": -4.05, "RPBE": -3.49, "ωB97M-V": -4.29}, "agreement": "The slab's 4 methods with dispersion agree on the sign, and span 0.45 eV, or 10% of r²SCAN+rVV10's value. RPBE, without dispersion, has the same sign as r²SCAN+rVV10.", "zero_point_term_to_add_eV": {"r²SCAN+rVV10": 0.06}}, {"quantity": "reaction energy to the lowest product found, with no further reaction", "definition": "The energy of the same bond's splitting, to the lowest product of a separate search over sites and conformers, which a learned potential proposed and DFT relaxed. No path to that product was calculated. This case's series take this value. In it C109 is bonded to H111, H110, O100 and F113; F112 is bonded to Ti91. The lowest product also has Ti91–O100 parted, which its energy includes. The path's own product is lower, but has reacted further.", "eV": {"r²SCAN+rVV10": -2.91, "HSE06-D3(BJ)": -2.8, "rev-vdW-DF2": -2.55, "RPBE": -1.89, "ωB97M-V": -2.8}, "agreement": "The slab's 4 methods with dispersion agree on the sign, and span 0.36 eV, or 12% of r²SCAN+rVV10's value. RPBE, without dispersion, has the same sign as r²SCAN+rVV10."}], "rate_constants": {"about": "log₁₀ of rates in s⁻¹ over one saddle at one site, by harmonic transition-state theory. Each takes its method's energies, and r²SCAN+rVV10's quantum vibrations of the atoms that the zero-point terms cover, with those under 50 cm⁻¹ raised to that. The spread is that of the methods with dispersion. It isn't the whole error, since tunnelling, other paths, anharmonic motion and the other atoms' entropy are left out. None is given where a barrier is too low for the theory, or from a molecule that the method binds by under 3kT. They haven't been checked against measurements, and aren't rates of growth or etching.", "tables": [{"of": "From the gas over the saddle. It's for a free site and an ideal gas at 1 Torr, and holds while adsorbed molecules mostly desorb again. None is given where they would mostly fill the site.", "rates": [{"celsius": 25, "log10_per_second": {"r²SCAN+rVV10": 0.4, "HSE06-D3(BJ)": -1.5, "rev-vdW-DF2": -3.1, "RPBE": -13.0, "ωB97M-V": -1.0}, "spread_in_decades": 3.5}, {"celsius": 250, "log10_per_second": {"r²SCAN+rVV10": 0.6, "HSE06-D3(BJ)": -0.5, "rev-vdW-DF2": -1.4, "RPBE": -7.0, "ωB97M-V": -0.1}, "spread_in_decades": 2.0}, {"celsius": 600, "log10_per_second": {"r²SCAN+rVV10": 1.0, "HSE06-D3(BJ)": 0.3, "rev-vdW-DF2": -0.2, "RPBE": -3.6, "ωB97M-V": 0.5}, "spread_in_decades": 1.2}]}, {"of": "From the path's start over the saddle. The molecule can desorb instead, so this doesn't rank gases by how readily they react.", "rates": [{"celsius": 25, "log10_per_second": {"r²SCAN+rVV10": 0.9, "HSE06-D3(BJ)": 1.7, "rev-vdW-DF2": 1.4, "RPBE": null, "ωB97M-V": -0.1}, "spread_in_decades": 1.8}, {"celsius": 250, "log10_per_second": {"r²SCAN+rVV10": 5.9, "HSE06-D3(BJ)": 6.4, "rev-vdW-DF2": 6.2, "RPBE": null, "ωB97M-V": 5.4}, "spread_in_decades": 1.0}, {"celsius": 600, "log10_per_second": {"r²SCAN+rVV10": 8.6, "HSE06-D3(BJ)": 8.9, "rev-vdW-DF2": 8.8, "RPBE": null, "ωB97M-V": 8.3}, "spread_in_decades": 0.6}]}, {"of": "Backwards from the path's end over the saddle.", "rates": [{"celsius": 25, "log10_per_second": {"r²SCAN+rVV10": -61.6, "HSE06-D3(BJ)": -64.4, "rev-vdW-DF2": -58.4, "RPBE": -58.8, "ωB97M-V": -60.3}, "spread_in_decades": 6.0}, {"celsius": 250, "log10_per_second": {"r²SCAN+rVV10": -29.5, "HSE06-D3(BJ)": -31.1, "rev-vdW-DF2": -27.7, "RPBE": -27.9, "ωB97M-V": -28.8}, "spread_in_decades": 3.4}, {"celsius": 600, "log10_per_second": {"r²SCAN+rVV10": -12.4, "HSE06-D3(BJ)": -13.4, "rev-vdW-DF2": -11.4, "RPBE": -11.5, "ωB97M-V": -12.0}, "spread_in_decades": 2.0}]}]}, "states": {"about": "All of these are r²SCAN+rVV10's, unless a key names another method. An atom's number is its place in the cell, and a bonded neighbour is any atom within about 1.3 times the sum of the covalent radii, which at a saddle can be a mere contact. Energies count from the surface before the step, with any arriving gas far away. An imaginary wavenumber is from DFT's curvature along a direction that the optimiser's model gave, so its size is a lower limit. Stiff vibrations are the harmonic ones above 1300 cm⁻¹, of the atoms around the reacting bonds alone. A slab's gap and edges are those of the whole thin slab at its k-points, surface states and underside included, so they aren't the material's own. Those points omit Γ, so they can overstate even the slab's gap, and serve only to compare states. Where a molecule has no bound empty level, its LUMO is a state of its box. The dipole is the whole cell's, and is positive where its positive end is on top.", "in_order": [{"state": "the surface before the step", "is": "a minimum", "bonded_neighbours_Å": {"Ti91": "O100 1.74, O73 1.92, O88 1.94, O82 1.94, O101 2.19", "O101": "Ti92 1.74, Ti91 2.19"}, "bader_charges_e": {"Ti91": 2.29, "O101": -1.1}, "gap_eV": {"r²SCAN+rVV10": 2.63, "HSE06-D3(BJ)": 3.79}, "band_edges_from_the_vacuum_eV": {"r²SCAN+rVV10": {"highest_filled": -6.86, "lowest_empty": -4.22}, "HSE06-D3(BJ)": {"highest_filled": -7.54, "lowest_empty": -3.76}}, "dipole_e_Å": -0.01}, {"state": "the arriving gas", "is": "a molecule of CH₂F₂", "lengths_Å": {"F112–C109": 1.36}, "stiff_vibrations_per_cm": [1451, 1527, 3032, 3103], "bonded_neighbours_Å": {"C109": "H111 1.09, H110 1.09, F112 1.36, F113 1.36", "F112": "C109 1.36"}, "bader_charges_e": {"C109": 1.25, "F112": -0.67}, "homo_lumo_gap_eV": {"r²SCAN+rVV10": 8.46, "HSE06-D3(BJ)": 9.2}}, {"state": "the path's start", "is": "a minimum", "energy_eV": -0.73, "lengths_Å": {"F112–C109": 1.38, "Ti91–F112": 2.37, "O101–C109": 2.98}, "stiff_vibrations_per_cm": [1414, 1517, 3092, 3200], "bonded_neighbours_Å": {"Ti91": "O100 1.74, O88 1.93, O73 1.94, O82 1.94, O101 2.38, F112 2.37", "O101": "Ti92 1.72, Ti91 2.38", "C109": "H111 1.09, H110 1.09, F113 1.38, F112 1.38", "F112": "C109 1.38, Ti91 2.37"}, "bader_charges_e": {"Ti91": 2.3, "O101": -1.09, "C109": 1.11, "F112": -0.68, "sum over the atoms from the gas": 0.0}, "gap_eV": {"r²SCAN+rVV10": 2.64, "HSE06-D3(BJ)": 3.79}, "dipole_e_Å": 0.31, "other_bonds_since_the_reactants": "Ti94–F113 formed"}, {"state": "the saddle", "is": "a saddle", "energy_eV": -0.02, "lengths_Å": {"F112–C109": 1.77, "Ti91–F112": 1.97, "O101–C109": 2.64}, "imaginary_wavenumber_per_cm": 544, "stiff_vibrations_per_cm": [1398, 3236, 3431], "bonded_neighbours_Å": {"Ti91": "O100 1.72, O88 1.90, O73 1.98, O82 2.00, F112 1.97", "O101": "Ti92 1.64", "C109": "H111 1.07, H110 1.08, F113 1.34, F112 1.77", "F112": "C109 1.77, Ti91 1.97"}, "bader_charges_e": {"Ti91": 2.31, "O101": -0.95, "C109": 0.89, "F112": -0.63, "sum over the atoms from the gas": -0.03}, "gap_eV": {"r²SCAN+rVV10": 2.63, "HSE06-D3(BJ)": 3.77}, "dipole_e_Å": -0.27, "other_bonds_since_the_reactants": "Ti94–F113 formed, and Ti91–O101 and Ti94–O104 parted"}, {"state": "the path's end", "is": "a minimum", "energy_eV": -4.45, "lengths_Å": {"F112–C109": 3.05, "Ti91–F112": 1.77, "O101–C109": 1.41}, "stiff_vibrations_per_cm": [1414, 1497, 3008, 3096], "bonded_neighbours_Å": {"Ti91": "F112 1.77, O100 1.77, O88 1.94, O82 1.96, O73 2.03", "O101": "C109 1.41, Ti92 1.78", "C109": "H111 1.09, H110 1.10, O101 1.41, O104 1.41", "F112": "Ti91 1.77"}, "bader_charges_e": {"Ti91": 2.34, "O101": -1.1, "C109": 1.09, "F112": -0.63, "sum over the atoms from the gas": -0.04}, "gap_eV": {"r²SCAN+rVV10": 2.56, "HSE06-D3(BJ)": 3.67}, "dipole_e_Å": -0.34, "other_bonds_since_the_reactants": "Ti94–F113 and O104–C109 formed, and Ti91–O101, Ti94–O104 and C109–F113 parted"}]}, "structures": {"about": "Positions in Å of the reacting groups and the atoms that hold them, with the vacuum along +z. The minima and saddles are r²SCAN+rVV10's. The slab is periodic in its plane, so two bonded atoms may be printed a cell apart.", "the path's start": "O73 11.32 1.74 11.71; O82 13.21 2.01 13.26; O88 9.45 2.01 13.27; Ti91 11.32 1.72 13.64; Ti92 11.31 5.66 13.58; Ti94 15.09 1.72 13.64; O100 11.31 0.04 14.09; O101 11.33 4.04 14.17; O104 15.08 4.04 14.17; C109 13.21 2.78 16.11; H110 13.20 3.03 17.17; H111 13.21 3.60 15.40; F112 12.10 1.98 15.87; F113 14.31 1.98 15.87", "the saddle": "O73 11.34 1.70 11.74; O82 13.25 1.99 13.21; O88 9.53 2.03 13.34; Ti91 11.35 1.63 13.71; Ti92 11.28 6.16 13.73; Ti94 15.10 1.55 13.55; O100 11.34 -0.01 14.23; O101 11.29 5.02 14.91; O104 14.97 4.90 14.92; C109 13.40 3.51 15.38; H110 13.19 4.01 16.30; H111 13.17 3.88 14.41; F112 11.98 2.45 15.39; F113 14.33 2.54 15.48", "the path's end": "O73 11.34 1.75 11.71; O82 13.21 1.82 13.29; O88 9.47 1.87 13.26; Ti91 11.33 1.50 13.72; Ti92 11.38 6.12 13.69; Ti94 15.09 1.50 13.72; O100 11.34 -0.18 14.26; O101 12.03 5.10 15.01; O104 14.39 5.10 15.01; C109 13.21 4.80 15.71; H110 13.21 5.38 16.63; H111 13.21 3.73 15.92; F112 11.30 2.46 15.21; F113 15.11 2.46 15.21"}, "notes_on_the_results": {"doubts": ["By the path's end, C109–F113 parted too. The search didn't ask for that, and the energies include it."]}, "run_times": ["search for the step's paths with the learned potential PET-MAD and D3(BJ) (113 atoms): 3,494 s on 16 vCPUs (Intel Xeon).", "starts for a second search with the learned potential PET-MAD and D3(BJ) (113 atoms): 333 s on 8 vCPUs (Intel Xeon).", "searches for saddles and their ends with a learned potential, and not DFT (113 atoms): 47 s on one shared H100.", "r²SCAN+rVV10 relaxation, with the learned potential PET-MAD choosing the steps, 8 runs (108 to 113 atoms): 135 to 276 s each on 16 vCPUs (AMD EPYC, AMD EPYC 9755, Intel Xeon, Intel Xeon 6975P-C).", "r²SCAN+rVV10 single point, with a search for lower electronic states, 11 runs (108 to 113 atoms): 340 to 1,215 s each on 16 vCPUs (AMD EPYC 9755, Intel Xeon, Intel Xeon 6975P-C, Intel Xeon Platinum 8259CL).", "r²SCAN+rVV10 relaxation of a molecule in the DFT code, with the learned potential PET-MAD choosing the steps (5 atoms): 29 s on 8 vCPUs (AMD EPYC).", "r²SCAN+rVV10 single point of a molecule in the DFT code, with a search for lower electronic states (5 atoms): 26 s on 8 vCPUs (AMD EPYC).", "r²SCAN+rVV10 search for saddles and their ends in the DFT code, with the learned potential PET-MAD choosing the steps (113 atoms): 1,977 s on 16 vCPUs (AMD EPYC).", "rev-vdW-DF2 single point, with a search for lower electronic states, 2 runs (108 to 113 atoms): 222 to 256 s each on 16 vCPUs (AMD EPYC 9755, Intel Xeon).", "RPBE single point, with a search for lower electronic states, 2 runs (108 to 113 atoms): 99 to 143 s each on 16 vCPUs (Intel Xeon, Intel Xeon 6975P-C).", "HSE06-D3(BJ) single point, with a search for lower electronic states, 2 runs (108 to 113 atoms): 35 to 41 s each on one H100.", "ωB97M-V single point, with a search for lower electronic states, 2 runs (108 to 113 atoms): 85 to 123 s each on one H100.", "rev-vdW-DF2 single point of a molecule in the DFT code, with a search for lower electronic states (5 atoms): 11 s on 8 vCPUs (AMD EPYC).", "RPBE single point of a molecule in the DFT code, with a search for lower electronic states (5 atoms): 7 s on 8 vCPUs (AMD EPYC).", "HSE06-D3(BJ) single point of a molecule in the DFT code, with a search for lower electronic states (5 atoms): 12 s on 8 vCPUs (AMD EPYC).", "ωB97M-V single point of a molecule in the DFT code, with a search for lower electronic states (5 atoms): 35 s on 8 vCPUs (AMD EPYC).", "rev-vdW-DF2 single points on 3 structures in the DFT code, with a search for lower electronic states (113 atoms): 796 s on 16 vCPUs (Intel Xeon).", "RPBE single points on 3 structures in the DFT code, with a search for lower electronic states (113 atoms): 729 s on 16 vCPUs (Intel Xeon).", "HSE06-D3(BJ) single points on 3 structures in the DFT code, with a search for lower electronic states (113 atoms): 102 s on one H100.", "ωB97M-V single points on 3 structures in the DFT code, with a search for lower electronic states (113 atoms): 332 s on one H100.", "r²SCAN+rVV10 force constants by finite differences in the DFT code, 4 runs (108 to 113 atoms): 1,807 to 3,280 s each on 16 vCPUs (AMD EPYC 9755).", "r²SCAN+rVV10 force constants by finite differences in the DFT code (5 atoms): 101 s on 8 vCPUs (AMD EPYC)."]}